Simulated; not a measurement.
{"formula": "Co3IrGa4", "space_group": "I4/mmm", "property": "electric field gradients and quadrupole couplings", "method": {"name": "r²SCAN", "program": "dft", "known_error": "These runs use the DFT code's usual PAW data, as the ground state did."}, "notes": ["The gradients are for atoms at rest. Vzz is the tensor's principal value of largest size. A coupling is the size of eQVzz/h, for the isotope's tabulated quadrupole moment Q (Stone, IAEA, INDC(NDS)-0833, 2021). A site's number counts its element's sites in the structure's order.", "Spin–orbit coupling is left out, which can move the gradients at and beside Ir. In our tests it moved some heavy elements' by next to nothing, and Bi's in Bi₂Se₃ by over half.", "The gradients are those of the magnetic state, whose order, uneven filling of the orbitals or slight distortion can give a site a gradient or an asymmetry that the structure's symmetry forbids. Where it makes a site's atoms differ, the largest is given. An NQR line leaves out the hyperfine field of that order, which would split it.", "The remaining notes are on the crystal's structure and ground state.", "r²SCAN puts the magnetic metals Cr, Fe and Co too low in energy beside many of their compounds, so one that has been made can seem unstable, most of all where that element is among its competing phases.", "r²SCAN can give a metal moments that are too large, or that the real one lacks, and can choose the wrong order."], "caution": "Some of these results are doubtful; see the notes after them.", "structure": {"cell": {"a": 4.145, "c": 11.49}, "sites": [["Co", "2a", 0, 0, 0], ["Co", "4e", 0, 0, 0.249], ["Ir", "2b", 0, 0, 0.5], ["Ga", "8g", 0, 0.5, 0.1307]], "relaxed_in": "r²SCAN", "starting_structure": "a calculated one from the Alexandria database"}, "values": {"sites": {"Co1": {"Vzz_1e21_V_per_m2": 0.44, "asymmetry": 0.0, "isotope": "59Co", "quadrupole_coupling_size_MHz": 4.52, "highest_NQR_line_MHz": 0.968}, "Co2": {"Vzz_1e21_V_per_m2": -1.18, "asymmetry": 0.0, "isotope": "59Co", "quadrupole_coupling_size_MHz": 12.0, "highest_NQR_line_MHz": 2.58}, "Ir": {"Vzz_1e21_V_per_m2": -4.13, "asymmetry": 0.0, "Vzz_axis": "along c", "isotope": "191Ir", "quadrupole_coupling_size_MHz": 81.5, "highest_NQR_line_MHz": 40.8}, "Ga": {"Vzz_1e21_V_per_m2": -1.59, "asymmetry": 0.51, "isotope": "69Ga", "quadrupole_coupling_size_MHz": 6.59, "highest_NQR_line_MHz": 3.43}}}, "ground_state": {"method": "r²SCAN", "program": "dft", "energy_above_hull_meV_per_atom": 33, "magnetic_order": "ferrimagnetic", "kind_of_order_is_decided_in_this_method": false}, "notes_on_the_results": {"notes": ["By Löwdin's projections in the DFT code, Ir's d orbitals hold 8.19 electrons, and dxy + dx²−y² − (dxz + dyz)/2 − dz² is −0.01, with z along the axis of Vzz. These counts move charge from anions to cations, so they compare only between sites with like neighbours, and to about 0.03 electron. A positive imbalance makes Vzz more positive, but uneven p orbitals, which aren't counted, often outweigh it.", "The gradient at Ir is less sure than the known error says.", "At Co1, Co2 and Ga, a coarser mesh of k-points may change the gradient by up to a quarter, or by 0.04 × 10²¹ V/m² where it is small.", "The remaining notes are on the crystal's structure and ground state.", "The magnetic order is undecided, since the lowest states are too close to rank with confidence."]}, "run_times": {"this_property": ["r²SCAN single point with electric field gradients (8 atoms, 4,000 k-points, spin-polarised): 39 s on 16 vCPUs (Intel Xeon).", "r²SCAN single point with electric field gradients on a coarser k-mesh as a check (8 atoms, 1,944 k-points, spin-polarised): 2.8 min on 4 vCPUs (Intel Xeon).", "r²SCAN single point (8 atoms, 864 k-points, spin-polarised): 98 s on 4 vCPUs (AMD EPYC).", "Together these used 28 vCPU-minutes."]}}